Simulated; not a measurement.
{"formula": "Ba4La3F17", "space_group": "P1", "property": "point defect", "of": {"defect": "F vacancy", "site": ["F", "1a", 0.518, -0.0018, 0.8255]}, "method": {"name": "HSE06 supercell at one k-point, with the atoms held where r²SCAN left them after a search in PBEsol, and corrected for its size", "program": "VASP 6.6.1, with our DFT code for the band gap and the permittivities, and pydefect 0.10.1 for the correction", "known_error": "Seven anion vacancies' levels were 0.5 eV from measured ones on average."}, "notes": ["The remaining notes are on the crystal's structure and ground state.", "The gap of a halide in r²SCAN is typically 25 to 35% too narrow, by our tests."], "caution": "Some of these results are doubtful; see the notes after them.", "values": {"host_band_gap_eV": 8.28, "stable_charges": null, "transition_levels": [{"charges": "+1/0", "above_valence_band_eV": null, "below_conduction_band_eV": null}]}, "structure": {"cell": {"a": 9.575, "b": 9.58, "c": 9.618, "alpha": 73.19, "beta": 72.69, "gamma": 72.92}, "sites": [["Ba", "1a", 0, 0, 0], ["Ba", "1a", 0.0385, 0.6337, 0.7905], ["Ba", "1a", 0.4296, 0.8388, 0.6953], ["Ba", "1a", 0.4717, 0.473, 0.4725], ["Ba", "1a", 0.6248, 0.7884, 0.0478], ["Ba", "1a", 0.6755, 0.4254, 0.8497], ["Ba", "1a", 0.7802, 0.0441, 0.6344], ["Ba", "1a", 0.8422, 0.6804, 0.425], ["La", "1a", 0.1157, 0.2763, 0.5822], ["La", "1a", 0.1969, 0.8938, 0.3498], ["La", "1a", 0.2624, 0.5638, 0.1227], ["La", "1a", 0.3387, 0.2129, 0.9074], ["La", "1a", 0.5791, 0.1249, 0.2713], ["La", "1a", 0.9097, 0.3534, 0.1942], ["F", "1a", 0.0092, 0.5758, 0.116], ["F", "1a", 0.0648, 0.2899, 0.9604], ["F", "1a", 0.0849, 0.7787, 0.2252], ["F", "1a", 0.1178, 0.0472, 0.5296], ["F", "1a", 0.1815, 0.4914, 0.3946], ["F", "1a", 0.1888, 0.762, 0.9057], ["F", "1a", 0.2053, 0.3045, 0.1642], ["F", "1a", 0.2261, 0.0891, 0.7778], ["F", "1a", 0.2441, 0.3903, 0.6911], ["F", "1a", 0.2735, 0.992, 0.0828], ["F", "1a", 0.2805, 0.7198, 0.5664], ["F", "1a", 0.3502, 0.4618, 0.9009], ["F", "1a", 0.3792, 0.6889, 0.2481], ["F", "1a", 0.3842, 0.199, 0.4781], ["F", "1a", 0.4348, 0.9413, 0.3254], ["F", "1a", 0.4749, 0.6575, 0.9536], ["F", "1a", 0.4844, 0.3915, 0.19], ["F", "1a", 0.518, -0.0018, 0.8255], ["F", "1a", 0.541, 0.149, 0.03], ["F", "1a", 0.5613, 0.2816, 0.7122], ["F", "1a", 0.5984, 0.5975, 0.5995], ["F", "1a", 0.6526, 0.9442, 0.4826], ["F", "1a", 0.6977, 0.2483, 0.3842], ["F", "1a", 0.7101, 0.566, 0.2821], ["F", "1a", 0.7242, 0.748, 0.7438], ["F", "1a", 0.7579, 0.9072, 0.1907], ["F", "1a", 0.7814, 0.2275, 0.0888], ["F", "1a", 0.8076, 0.5287, 0.9924], ["F", "1a", 0.8703, 0.8792, 0.8751], ["F", "1a", 0.8996, 0.1917, 0.7596], ["F", "1a", 0.9351, 0.4864, 0.6631], ["F", "1a", 0.9318, 0.3595, 0.4335], ["F", "1a", 0.9867, 0.0822, 0.2741], ["F", "1a", 0.9857, 0.8138, 0.5294]], "relaxed_in": "r²SCAN", "starting_structure": "a guess, made by putting other elements into another crystal's structure, and relaxing or resizing it with learned potentials"}, "ground_state": {"method": "r²SCAN", "program": "our DFT code", "energy_above_hull_meV_per_atom": 0, "magnetic_order": "none"}, "notes_on_the_results": {"notes": ["Charges from +1 to −1 were calculated, in a supercell of 48 atoms whose images lie 9.6 Å apart. There, at one mean-value k-point, away from Γ, VASP relaxed nine defect structures with PBEsol, and then, with r²SCAN, the best at each charge that the defect held. A relaxation stops, often at its first step in the second functional, once it is predicted to gain under 4 meV more in the first or 8 meV in the second, and that gain is counted. One that runs out of steps may have up to 50 meV left. The size correction (after Kumagai and Oba) uses a static permittivity of 13.8 to 17.8 by axis. Of three sites it is on the one that is lowest at a charge of +1, by 0.01 and 0.57 eV in PBEsol. Its other charges were started only there, and on another site its levels may differ. Of the 34 sites that F has, only three were calculated.", "VASP then ran HSE06 on two of the defect's structures and on the perfect cell, with the atoms held. Those are the states that were stable in r²SCAN or might become so, and the hybrid hasn't tested any other charge. The valence-band top is the perfect cell's highest level, moved by r²SCAN's step from its k-point to the true top, and the gap of 8.3 eV is HSE06's by our DFT code.", "The study in r²SCAN has these doubts. At a charge of 0 the electron settles on La, whose empty 4f levels r²SCAN puts too low, so that charge's energy and levels aren't settled. The hybrid ran only on its structures, so a level beside a charge of 0 isn't settled here either.", "As the Fermi level rises through the gap, the defect's charge seems to go from +1 to 0. (+1/0) isn't settled: at a charge of 0, the study in r²SCAN, with self-interaction taken out, traps its electron, and the hybrid binds it less than that study does, and by under 0.6 eV if at all, on a structure from that study. It isn't known whether the defect can turn negative.", "Counting from the valence-band top, the study from r²SCAN's energies, in the same gap, has (+1/0) at 6.25 eV. That study's energy at a charge of 0 isn't plain r²SCAN's, whose self-interaction tends to spread a carrier. The trapped electron's energy is taken from its orbital, as calculated in the same structure without that carrier. Not all of that study's levels are settled.", "At a charge of +1, one F atom nearby moves 2.6 Å, into the empty site (so that the vacancy is then on that atom's site), and then has 1 La at 2.52 Å, 3 Ba at 2.69 to 2.80 Å and 4 F at 2.75 to 2.96 Å.", "With self-interaction taken out, the study in r²SCAN traps an electron 2.02 eV from the conduction-band bottom, at a charge of 0. Methods can differ by half an eV or more on such a carrier, even on one structure.", "Much of the conduction-band bottom lies on La, whose 4f levels r²SCAN misplaces, so the defect's levels are less sure than usual.", "These further numbers aren't settled. A state at a charge of 0 isn't counted, since a carrier is bound less than in r²SCAN with its self-interaction taken out. If it is counted, then by HSE06's own states, at +1 and 0, (+1/0) lies 0.27 eV inside the conduction band.", "At a charge of +1 the vacancy has moved from the site that is named to a neighbouring one, which may be of another kind. Only the nearest neighbours are listed, so longer bonds may be left out.", "No starting structure put a second electron into the first one's distortion, so a state with two may lie lower than any here, which would deepen its level or add one.", "HSE06 often makes so wide a gap too narrow, by a few tenths of an eV or, in the widest, by over 2 eV, so levels may lie further from one edge or both than is given, and one just inside the true gap may be missed."]}, "run_times": {"this_property": ["Our DFT code, r²SCAN single point (48 atoms, 12 k-points): 8 s on 16 vCPUs (AMD EPYC).", "Our DFT code, HSE06 single point with band energies (48 atoms, 8 k-points, bands at 1 k-point): 7.0 min on 32 vCPUs (Intel Xeon).", "Our DFT code, r²SCAN single point with band energies (48 atoms, 3×3×3 k-mesh, bands at 4 k-points): 21 s on 16 vCPUs (Intel Xeon).", "Our DFT code, r²SCAN DFPT Γ-point phonons, permittivity and Born charges with their ground state (48 atoms, 12 k-points, further k-points of its own for the field's response): 6.0 min on 16 vCPUs (Intel Xeon).", "pydefect, finite-size charge corrections, 12 runs: 2 to 4 s each on 4 vCPUs, summing to 32 s.", "Its runs, timed or not, include those on the perfect crystal, and the semilocal search for the defect's structures."]}}